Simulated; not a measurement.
{"formula": "TiTaRhIr", "space_group": "I-4m2", "property": "Bader charges", "method": {"name": "r²SCAN, with Bader's analysis of the density", "program": "our DFT code", "known_error": "In our tests on over 100 crystals, our DFT code's and VASP's mean charges of an element differed by 0.01 e in the median, and by about 0.3 e at most, in perchlorates, where our DFT code's match a calculation with all the electrons."}, "notes": ["A Bader charge is not an oxidation state: in a salt it's usually smaller, and in an alloy it also counts how the atoms share the space.", "Our own script averages the atoms' charges, and gives any maximum of the density on a bond between two like atoms of a non-metal or metalloid to those atoms.", "Electrons between the atoms, as in an electride, count as an atom's unless the density has a maximum there.", "The values leave out spin–orbit coupling."], "caution": "The crystal's structure or ground state is in some doubt; see the notes after the results.", "structure": {"cell": {"a": 4.1, "c": 7.295}, "sites": [["Ti", "2a", 0, 0, 0], ["Ta", "2b", 0, 0, 0.5], ["Rh", "2c", 0, 0.5, 0.25], ["Ir", "2d", 0, 0.5, 0.75]], "relaxed_in": "r²SCAN", "starting_structure": "a calculated one from the Alexandria database"}, "values": {"mean_charges_e": {"Ti": 1.45, "Ta": 1.28, "Rh": -1.04, "Ir": -1.69}, "mean_basin_volumes_Å3": {"Ti": 9.3, "Ta": 13.4, "Rh": 17.6, "Ir": 21.0}}, "ground_state": {"method": "r²SCAN", "program": "our DFT code", "energy_above_hull_meV_per_atom": 69, "magnetic_order": "antiferromagnetic", "kind_of_order_is_decided_in_this_method": false}, "notes_on_the_results": {"notes": ["The remaining notes are on the crystal's structure and ground state.", "The magnetic order is undecided, since the lowest states are too close to rank with confidence. DFT often gives a metal weak moments that the real one lacks, so this one's may not be real."]}, "run_times": {"this_property": ["Our DFT code, r²SCAN single point with Bader charges (8 atoms, 1,728 k-points, spin-polarised): 49 s on 16 vCPUs (AMD EPYC)."]}}